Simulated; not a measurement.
{"formula": "Ag7Ga2", "space_group": "P-31m", "property": "electric field gradients and quadrupole couplings", "method": {"name": "r²SCAN", "program": "dft", "known_error": "In our tests on 74 crystals, 83 quadrupole couplings of various elements lay typically 10% from the measured ones, and within 25% four times in five, though small ones can be far off."}, "notes": ["The gradients are for atoms at rest. Vzz is the tensor's principal value of largest size. A coupling is the size of eQVzz/h, for the isotope's tabulated quadrupole moment Q (Stone, IAEA, INDC(NDS)-0833, 2021). A site's number counts its element's sites in the structure's order."], "caution": "Some of these results are doubtful; see the notes after them.", "structure": {"cell": {"a": 5.035, "c": 7}, "sites": [["Ag", "1a", 0, 0, 0], ["Ag", "6k", 0.3366, 0, 0.3308], ["Ga", "2c", "1/3", "2/3", 0]], "relaxed_in": "r²SCAN", "starting_structure": "a calculated one from the Alexandria database"}, "values": {"sites": {"Ag1": {"Vzz_1e21_V_per_m2": -2.95, "asymmetry": 0.0}, "Ag2": {"Vzz_1e21_V_per_m2": 0.87, "asymmetry": 0.57}, "Ga": {"Vzz_1e21_V_per_m2": -2.16, "asymmetry": 0.0, "Vzz_axis": "along c", "isotope": "69Ga", "quadrupole_coupling_size_MHz": 8.93, "highest_NQR_line_MHz": 4.47}}}, "ground_state": {"method": "r²SCAN", "program": "dft", "energy_above_hull_meV_per_atom": 31, "magnetic_order": "none"}, "notes_on_the_results": {"notes": ["By Löwdin's projections, Ga's p orbital along the axis of Vzz holds 0.91 electrons, and the two across it 0.78 each on average. These counts move charge from anions to cations, so they compare only between sites with like neighbours, and to about 0.03 electron. In our tests an imbalance of under 0.2 electron followed the gradient poorly.", "At Ag1 and Ag2, a coarser mesh of k-points may change the gradient by up to a quarter, or by 0.04 × 10²¹ V/m² where it is small.", "The remaining notes are on the crystal's structure and ground state.", "The crystal lies 31 meV per atom above another structure of this formula, one built by analogy in space group P-62m."]}, "run_times": {"this_property": ["r²SCAN single point with electric field gradients, 2 runs (9 atoms): 10 s (1,296 k-points) and 18 s (3,072 k-points) on 16 vCPUs (AMD EPYC).", "r²SCAN single point (9 atoms, 700 k-points): 29 s on 4 vCPUs (AMD EPYC).", "Together these used 9.4 vCPU-minutes."]}}